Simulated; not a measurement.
{"formula": "Rb2Yb2SbAs", "space_group": "P4mm", "property": "Bader charges", "method": {"name": "r²SCAN+rVV10, with Bader's analysis of the density", "program": "our DFT code", "known_error": "In our tests on over 100 crystals, our DFT code's and VASP's mean charges of an element differed by 0.01 e in the median, and by about 0.3 e at most, in perchlorates, where our DFT code's match a calculation with all the electrons."}, "notes": ["A Bader charge is not an oxidation state: in a salt it's usually smaller, and in an alloy it also counts how the atoms share the space.", "Our own script averages the atoms' charges, and gives any maximum of the density on a bond between two like atoms of a non-metal or metalloid to those atoms.", "The values leave out spin–orbit coupling.", "The remaining notes are on the crystal's structure and ground state.", "r²SCAN binds trivalent Yb too weakly, by about 0.6 eV for each Yb atom beyond its usual error, and divalent YbCl₂ by 0.4, in our tests against measurement.", "r²SCAN puts ytterbium's filled 4f states too high, so the real gap may be much wider than r²SCAN's.", "With spin–orbit coupling a gap in r²SCAN+rVV10 is usually too narrow, so it needn't be nearer the real one than the gap without."], "structure": {"cell": {"a": 5.141, "c": 8.29}, "sites": [["Rb", "1a", 0, 0, 0], ["Rb", "1b", 0.5, 0.5, 0.2603], ["Yb", "2c", 0.5, 0, 0.6464], ["Sb", "1a", 0, 0, 0.4351], ["As", "1b", 0.5, 0.5, 0.817]], "relaxed_in": "r²SCAN+rVV10", "starting_structure": "a calculated one from the Open Quantum Materials Database"}, "values": {"mean_charges_e": {"Rb": 0.71, "Yb": 1.27, "Sb": -1.96, "As": -2.0}, "mean_basin_volumes_Å3": {"Rb": 33.5, "Yb": 20.7, "Sb": 59.0, "As": 51.6}}, "ground_state": {"method": "r²SCAN+rVV10", "program": "our DFT code", "energy_above_hull_meV_per_atom": 64, "magnetic_order": "none"}, "notes_on_the_results": {"notes": ["The remaining notes are on the crystal's structure and ground state.", "Spin–orbit coupling takes the ground state's density of states at the Fermi level from 0.00 to 10.98 per eV per atom."]}, "run_times": {"this_property": ["Our DFT code, r²SCAN+rVV10 single point with Bader charges (6 atoms, 192 k-points): 57 s on 4 vCPUs (Intel Xeon)."]}}